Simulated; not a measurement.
{"formula": "InSb", "space_group": "Cmcm", "property": "surface energy and work function", "of": {"face": "(0 0 1)", "terminations": ["InSb, with In at 2.90 Å beneath it as cut", "In, with Sb at 0.24 Å beneath it as cut"]}, "method": {"name": "r²SCAN+rVV10 on a slab", "program": "dft", "known_error": "In our r²SCAN tests, work functions were 0.2 eV too low on average and up to 0.7 (37 faces of 16 crystals), and five elements' mean surface energies within 21% of measurement; compounds' are untested."}, "notes": ["The surface stress is rough: in our test on one face of a metal, it went from 0.8 to 1.9 N/m with the mesh and the thickness.", "The slab's two sides differ, so its energy and stress are their means, and any pair of numbers is in the order of the terminations.", "The slab is bare and stoichiometric. A learned potential (PET-OMat) chose its cut and starting positions, from which r²SCAN+rVV10 relaxed it, with its middle held. A reconstruction may have been missed, and no other thickness was tried.", "The values leave out spin–orbit coupling.", "The remaining notes are on the crystal's structure and ground state.", "A real form can lie above another if it is made at high pressure or temperature. DFT can also misrank two forms, as r²SCAN puts rutile above anatase, and hcp Co above bcc."], "values": {"mean_surface_energy_J_per_m2": 0.46, "work_function_eV": [4.37, 3.78], "mean_tensile_surface_stress_averaged_over_directions_N_per_m": 0.7, "outer_atoms_move_out_from_slab_middle_A": [{"In": 0.02, "Sb": 0.22}, {"In": -0.32}]}, "measured": ["Measured on InSb (F-43m): work function 4.62 eV.", "Measured on InSb (zinc blende, F-43m): work function 4.77 eV.", "Measured on InSb (F-43m): work function 4.77 eV (300 K, photoelectric emission).", "Measured on InSb (zincblende, F-43m): work function 4.8 eV (300 K)."], "structure": {"cell": {"a": 6.008, "b": 6.187, "c": 18.036}, "sites": [["In", "4c", 0, 0.0574, 0.25], ["In", "8f", 0, 0.4291, 0.0891], ["Sb", "4c", 0, 0.5546, 0.25], ["Sb", "8f", 0, 0.0707, 0.576]], "relaxed_in": "r²SCAN+rVV10", "starting_structure": "a calculated one from the Materials Project", "slab": {"atoms": 12, "thickness_A": 18.0, "surface_cell": {"a": 4.31, "b": 4.31, "gamma": 91.7}}}, "ground_state": {"method": "r²SCAN+rVV10", "program": "dft", "energy_above_hull_meV_per_atom": 136, "magnetic_order": "none"}, "notes_on_the_results": {"notes": ["The cut breaks 10.8 In–Sb (3.00 to 3.24 Å) bonds per nm², besides 5.4 In–In (3.70 Å) contacts, for the two new faces together.", "Another cut of this face gives 0.46 J/m².", "The remaining notes are on the crystal's structure and ground state.", "The crystal lies 136 meV per atom above another structure of this formula, a measured one (COD 9008853) in space group F-43m."]}, "run_times": {"this_property": ["The learned potential PET-OMat, first guess at the structure, which DFT may not use (12 atoms): 9 s on 4 vCPUs (Intel Xeon).", "The learned potential PET-OMat, screening and relaxations of candidate slabs, 3 runs (at most 112 atoms): from 89 s (1 face) to 4.3 min (13 faces) on 16 vCPUs, summing to 7.7 min.", "r²SCAN+rVV10 relaxation in a fixed cell (12 atoms, 81 k-points, cell with vacuum, 7 steps): 4 s on one H100 GPU.", "r²SCAN+rVV10 relaxation in a fixed cell (12 atoms, 81 k-points, cell with vacuum, 6 steps): 27 s on 16 vCPUs (Intel Xeon).", "r²SCAN+rVV10 single point, 4 runs (12 atoms): from 36 s (676 k-points) to 89 s (567 k-points) on 4 vCPUs, summing to 4.3 min.", "r²SCAN+rVV10 relaxation in a fixed cell, 2 runs (cell with vacuum): 40 s (48 atoms, 12 k-points, 6 steps) and 2.4 min (36 atoms, 18 k-points, 7 steps) on 16 vCPUs.", "r²SCAN+rVV10 single point, 2 runs: 33 s (12 atoms, 624 k-points) and 86 s (36 atoms, 39 k-points, cell with vacuum) on 16 vCPUs (Intel Xeon).", "r²SCAN+rVV10 single point (48 atoms, 27 k-points, cell with vacuum): 11 min on 4 vCPUs (AMD EPYC 7571).", "Together these used 4.5 vCPU-hours and 4 s of an H100.", "These runs were for 4 cuts of its faces together."]}}